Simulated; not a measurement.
{"material": "amorphous LaAlO₃", "defect": "interstitial H", "method": "These results are calculated by density functional theory, in the hybrid HSE06 unless a key names another functional. The film is modelled by 6 periodic cells, with no surface, which were chosen from 8 for a low energy and a wide gap. First the learned potential PET-MAD-S 1.6 quenched them from the melt at about 60 K/ps, with springs to keep hot anions from pairing. r²SCAN then aged each by keeping whichever of over 100 local disturbances lowered it, and r²SCAN+rVV10 relaxed it to zero stress. Plain r²SCAN then relaxed its atoms once more. Each site is a random hollow of a cell. The film only relaxes about the defect, and isn't melted or annealed with it, so an impurity that was there during growth may be bonded otherwise. The search can move the defect by a bond or more, and to another place at each charge. Our plane-wave PAW DFT code relaxed each charge at fixed volume and spin, first in r²SCAN (500 eV) from distorted starts and from the neighbouring charges' structures, and then in HSE06 (450 eV) from the best of those, at the k-point (¼, ¼, ¼), with Γ too for the band edges. Spin–orbit coupling and zero-point motion are left out. Charged cells have Kumagai and Oba's correction, and vertical levels that of Gake et al., both in our own code, with the film's dielectric constants from perturbation theory in r²SCAN, at Γ in one to three of its cells.", "known_error": "In our tests, mostly on vacancies, H and main-group guests in oxides and nitrides, a site's thermodynamic level in HSE06 moved by 0.05 eV in VASP at the same structures (root mean square), by 0.2 in a cell four times as large, and by 0.2 with 60% more starts, which moved a mean of six sites by 0.1. Most hardly moved, and a few by 1 eV or more. Those starts moved HSE06's vertical levels by 0.4 eV, and formation energies in both HSE06 and r²SCAN by 0.2, apart from two sites in Si₃N₄. Where we compared them, HSE06's gaps of such cells lay from about 1.5 eV under measured ones (SiO₂ and AlN) to about 1 over (Nb₂O₅), so whether a level near an edge is in a real film's gap isn't settled.", "check_against_measurements": "In HSE06, eleven vertical levels in amorphous oxides were 0.9 eV from measured absorption, photoemission and detrapping energies (root mean square), which misses our bar of 0.6, though an absorption also has the attraction that these leave out. The error in a change was 1.2 eV, against 2.1 for predicting none. HSE06's thermodynamic levels in two silicate glasses failed against redox potentials in melts: under 80% of pairs were in order, and changes were worse than predicting none. A melt compensates each charge and these cells don't, and the errors follow the defect's charge, by about 1 eV for each unit.", "definitions": "A level is the Fermi level at which two relaxed charges are equal in energy, whatever barrier lies between them. A vertical level keeps the atoms of its first charge, and has no attraction between electron and hole. Each method's edges are its own highest filled and lowest empty levels of the same cell with nothing added. They can be tail states, and they and the film's own traps can lie on the miscoordinated atoms that a fast quench leaves. U is the level at which a charge gains an electron less that at which it loses one. It is given only at sites where every carrier is on or beside the defect, so its mean needn't be the difference of the mean levels. A carrier counts as spread if under about half of it lies in a sphere of 15 atoms' volume. So small a cell can't hold a shallow, hydrogen-like state. A state with no unpaired electron is spin-restricted. Each method has its own state of each charge, which is the lowest that it found, except that one with a spread carrier has to be 0.7 eV lower to count, and one with a carrier trapped elsewhere 0.5 eV. Charges that weren't tried can be lower, as the film itself can trap further carriers. A bond is any contact within 0.45 Å of the covalent radii's sum that no third atom bridges at over 80°. Formation energies have the Fermi level at the method's own valence edge, and exchange atoms with H₂ molecules. They leave out what the glass itself gained, where undoing the defect shows a gain. An atom's spin or share is that in its Voronoi cell.", "charges_tried": ["+1", "0", "−1"], "site": "6 of 6", "place_angstrom": [4.41, 0.71, 4.34], "the_host_cells_atoms_by_number_of_bonds_in_r2scan": {"Al": {"4": 16, "5": 5}, "La": {"6": 9, "7": 7, "8": 5}, "O": {"3": 21, "4": 41, "5": 1}}, "structure_before_relaxing_made_from_the_r2scan_host": {"lattice_angstrom": [[11.279, -0.109, -0.594], [-0.114, 11.239, 0.121], [-0.589, 0.108, 11.997]], "positions_angstrom": {"Al1": [9.94, 8.57, 10.46], "Al2": [1.31, 3.86, 5.98], "Al3": [10.45, 3.43, 3.3], "Al4": [5.85, 9.24, 1.19], "Al5": [0.14, 8.69, 5.21], "Al6": [9.59, 3.07, 6.33], "Al7": [3.1, 6.09, 8.29], "Al8": [7.46, 5.96, 12.18], "Al9": [9.51, 1.26, 1.74], "Al10": [6.97, 2.63, 9.95], "Al11": [7.73, 1.95, 4.01], "Al12": [1.02, 6.56, 10.64], "Al13": [4.09, 8.03, -1.28], "Al14": [3.2, 5.83, 5.51], "Al15": [5.57, 4.39, 4.13], "Al16": [6.9, 6.48, 2.33], "Al17": [8.65, 10.23, 0.07], "Al18": [3.39, 0.26, 1.31], "Al19": [0.38, 6.06, 7.49], "Al20": [2.9, 1.43, 7.67], "Al21": [5.07, 5.32, 10.15], "La22": [3.29, 6.24, 1.86], "La23": [3.0, 9.24, 7.44], "La24": [2.47, 3.36, 10.62], "La25": [6.49, 8.39, 9.4], "La26": [5.67, 3.47, 7.23], "La27": [9.36, 8.52, 7.25], "La28": [5.06, 0.09, 10.19], "La29": [9.08, 5.77, 5.07], "La30": [-0.38, 6.76, 2.0], "La31": [3.41, 9.26, 3.7], "La32": [6.19, -0.03, 6.46], "La33": [8.96, 0.56, 8.91], "La34": [5.91, 2.95, 1.12], "La35": [8.55, 9.72, 3.63], "La36": [10.47, 3.39, 11.4], "La37": [0.28, 0.66, 5.88], "La38": [0.44, 10.24, 2.09], "La39": [1.14, 11.13, 10.22], "La40": [2.35, 2.95, 2.93], "La41": [5.87, 7.34, 5.69], "La42": [8.49, 5.42, 9.06], "O43": [10.05, 6.24, 7.57], "O44": [7.8, 10.11, 7.71], "O45": [4.28, 4.52, 11.52], "O46": [10.02, 9.05, 0.05], "O47": [1.57, 4.68, 1.62], "O48": [5.45, 8.87, -0.49], "O49": [0.56, 2.77, 4.67], "O50": [4.42, 1.54, 6.82], "O51": [6.34, 4.17, 9.41], "O52": [10.55, 2.68, 1.72], "O53": [10.29, 0.15, 2.89], "O54": [5.69, 7.78, 2.22], "O55": [6.78, 5.72, 3.92], "O56": [6.08, 1.93, 11.24], "O57": [4.24, 6.98, 9.54], "O58": [7.68, 0.33, 4.65], "O59": [6.68, 1.51, 8.58], "O60": [2.32, 4.55, 4.65], "O61": [10.34, 9.75, 5.46], "O62": [2.46, 0.36, 2.83], "O63": [4.8, 9.48, 5.58], "O64": [2.11, 10.65, 0.44], "O65": [2.74, 9.44, 9.84], "O66": [7.03, 6.85, 7.61], "O67": [8.15, 7.94, 5.11], "O68": [3.2, 1.43, 9.42], "O69": [1.76, 11.21, 7.68], "O70": [3.74, 1.91, 0.81], "O71": [6.9, 5.05, 1.28], "O72": [7.93, 1.84, 2.27], "O73": [5.0, 10.03, 8.38], "O74": [-0.17, 7.5, 11.46], "O75": [1.76, 8.05, 2.31], "O76": [3.71, 7.02, 6.89], "O77": [9.73, 0.44, 0.22], "O78": [6.35, 2.88, 4.53], "O79": [10.95, 4.28, 6.1], "O80": [9.6, 5.23, -0.3], "O81": [10.29, 5.15, 3.21], "O82": [9.19, 2.9, 4.52], "O83": [7.48, 9.91, 1.35], "O84": [4.47, 4.18, 2.79], "O85": [6.51, 6.32, 10.75], "O86": [10.36, 9.87, 9.31], "O87": [1.48, 6.78, 8.87], "O88": [7.29, 10.44, 10.52], "O89": [0.49, 1.96, 10.84], "O90": [10.61, 8.47, 3.05], "O91": [1.66, 9.57, 5.23], "O92": [8.7, 2.83, 9.94], "O93": [10.01, 1.5, 6.92], "O94": [2.48, 7.03, 11.57], "O95": [4.65, 10.42, 1.75], "O96": [8.7, 7.77, 9.56], "O97": [3.88, 4.6, 8.82], "O98": [0.07, 7.25, 6.17], "O99": [4.83, 4.97, 5.63], "O100": [0.63, 4.86, 10.64], "O101": [8.22, 4.0, 6.88], "O102": [8.39, 7.03, 1.53], "O103": [3.68, 6.97, 4.21], "O104": [1.99, 5.31, 6.94], "O105": [1.78, 2.51, 6.96], "H106": [4.41, 0.71, 4.34]}}, "gap_in_hse06_ev": 5.2, "gap_in_r2scan_ev": 4.15, "levels": [{"charges": "+1/0", "above_valence_edge_in_hse06_ev": 4.53, "below_conduction_edge_in_hse06_ev": 0.67, "above_valence_edge_in_r2scan_ev": 3.67}, {"charges": "0/−1", "above_valence_edge_in_hse06_ev": 1.9, "below_conduction_edge_in_hse06_ev": 3.3, "above_valence_edge_in_r2scan_ev": 1.23}, {"charges": "+1/−1", "above_valence_edge_in_hse06_ev": 3.22, "below_conduction_edge_in_hse06_ev": 1.98, "above_valence_edge_in_r2scan_ev": 2.45}], "vertical_levels": [{"from_charge": "0", "to_charge": "+1", "above_valence_edge_in_hse06_ev": 3.59, "below_conduction_edge_in_hse06_ev": 1.61}, {"from_charge": "−1", "to_charge": "0", "above_valence_edge_in_hse06_ev": 0.17, "below_conduction_edge_in_hse06_ev": 5.03}], "u_by_charge_in_hse06_ev": {"0": -2.63}, "states_in_hse06": [{"charge": "+1", "unpaired_electrons": 0, "carriers": "on or beside the defect", "lowest_of_the_charges_tried_at_fermi_levels": "below 3.22 eV", "formation_energy_in_hse06_ev": -2.73, "formation_energy_in_r2scan_ev": -1.98, "correction_included_in_hse06_ev": 0.13, "bonds_of_the_added_H": "O at 0.96 Å", "other_minima": [{"uncorrected_energy_over_this_in_hse06_ev": 0.24, "unpaired_electrons": 0}], "unpaired_electrons_tried_in_either_method": [0], "starts": {"HSE06": 2, "r²SCAN": 24}, "largest_force_ev_per_angstrom": 0.047, "relaxed_positions_of_atoms_that_moved_over_0.15_angstrom": {"La26": [5.85, 3.62, 7.26], "O50": [4.3, 1.57, 6.68], "H106": [4.03, 1.86, 5.8]}}, {"charge": "0", "unpaired_electrons": 1, "carriers": "on or beside the defect", "formation_energy_in_hse06_ev": 1.8, "formation_energy_in_r2scan_ev": 1.69, "bonds_of_the_added_H": "O at 1.00 Å", "atoms_with_most_spin": [{"atom": "H106", "spin": 0.37}, {"atom": "La40", "spin": 0.13, "from_the_added_atom_angstrom": 3.4, "bonds": "O at 2.38, O at 2.39, O at 2.47, O at 2.50, O at 2.56, O at 2.78 Å"}], "other_minima": [{"uncorrected_energy_over_this_in_hse06_ev": 0.2, "unpaired_electrons": 1}], "unpaired_electrons_tried_in_either_method": [1], "starts": {"HSE06": 2, "r²SCAN": 25}, "largest_force_ev_per_angstrom": 0.007, "relaxed_positions_of_atoms_that_moved_over_0.15_angstrom": {"La26": [5.84, 3.62, 7.23], "O50": [4.32, 1.63, 6.73], "O62": [2.35, 0.33, 2.73], "H106": [4.01, 1.7, 5.78]}}, {"charge": "−1", "unpaired_electrons": 0, "lowest_of_the_charges_tried_at_fermi_levels": "above 3.22 eV", "formation_energy_in_hse06_ev": 3.7, "formation_energy_in_r2scan_ev": 2.92, "correction_included_in_hse06_ev": 0.1, "bonds_of_the_added_H": "La at 2.43, La at 2.47, La at 2.69 Å", "unpaired_electrons_tried_in_either_method": [0], "starts": {"HSE06": 1, "r²SCAN": 20}, "largest_force_ev_per_angstrom": 0.028, "relaxed_positions_of_atoms_that_moved_over_0.15_angstrom": {"Al16": [6.84, 6.38, 2.21], "La35": [8.43, 9.75, 3.73], "O47": [1.67, 4.47, 1.55], "O54": [5.5, 7.44, 1.8], "O58": [7.65, 0.38, 4.79], "O63": [4.56, 9.52, 5.81], "O71": [7.04, 4.89, 1.25], "O77": [9.73, 0.33, 0.35], "O95": [4.56, 10.27, 1.72], "H106": [6.23, -2.22, 3.66]}}]}